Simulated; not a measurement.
{"what": "The passage of one Zn atom through graphene with a divacancy whose 4 rim atoms each carry one H.", "series": ["Metals through graphene with a divacancy whose 4 rim atoms each carry one H (the metal changes)", "Zn through openings in graphene (the opening changes)"], "method": "Plane-wave PAW DFT in our DFT code, with a smooth cutoff about 510 eV, Gaussian smearing of 0.05 eV, a dipole correction and a search for lower electronic states at each minimum and top. Structures, and every value that names no other method, are from r²SCAN+rVV10 on a shifted 2×2 k-mesh, at its own lattice constant. The values of HSE06+rVV10, rev-vdW-DF2, RPBE are single points at those structures, and not their own minima or saddles. HSE06's rVV10 has our DFT code's own fitted damping. RPBE has no dispersion. Each value under energies includes the change that r²SCAN+rVV10 gave on a shifted 4×4 k-mesh. The periodic cell is neutral, with one guest, and the sheet free-standing, with no substrate, metal film or field. Energies are static, with no zero-point or thermal terms, and with collinear spin and no spin–orbit coupling.", "search": "The learned potential PET-MAD-S 1.6 proposed the structures: it dropped the atom on up to ten spots of each face (or of one, where they're alike) and put it at 16 random places in the sheet, all within 2.5 Å of the defect's middle, and relaxed 2 ways through, of which 1 had its minima relaxed in DFT. The minima and tops given here were then relaxed in r²SCAN+rVV10, with every atom free and the cell fixed, the tops by a climbing elastic band. The atom was also dropped into the widest channel in r²SCAN+rVV10 itself. The path is the lowest over all those hops, which may be joined through copies by symmetry. Hops that looked far lower than the highest weren't climbed. No path was tried on which the atom stays behind in place of one of the sheet's, so a lower route may exist. The landings and the path were chosen on the coarser k-mesh. In choosing the deepest minimum, one more within 0.15 eV of the lowest was also compared on the finer one.", "lab_check": "The barriers are unchecked, as we found no measured one for a metal's passage through a known opening. Against related measurements, mostly on supported sheets or bulk crystals, r²SCAN+rVV10 missed two of our marks. Taking a top under the free atom's energy plus 0.3 eV as passable, it gave 4 of 5 reported outcomes (3 of them inferred with DFT's help), but not the only one that was blocked, Au at bilayer silica. For K on graphene it gave a binding 46% (0.46 eV) stronger, and a height just over 7% lower, than those on graphite, against marks of 25% and 7%. It met our marks on 6 bond lengths in graphene's holes (1.2% off on average; 4 are EXAFS fits of N-doped carbon powders) and on adatoms' sites and magnetism (5 of 6 right, but not Co's site).", "known_errors": "The search can miss a lower path or minimum. A second one, with other random starts and twice the effort, moved 5 of 58 random cases' barriers by over 0.1 eV: one down by 0.4 eV (53%), and four up by 8 to 14%. Another learned potential led DFT to a barrier over 0.1 eV lower in 2 of 27 (by 4 to 5%), and to such a deeper minimum in 1 of 28 (by 7% of its binding). Cells about twice as large moved 10 barriers by 0.05 eV on average (1.5% of their mean, but 45% of the smallest), and their binding energies by up to 7%, though the cases that depend most on the k-mesh weren't among them. In 4 cases VASP, on the same structures, differed by up to 0.02 eV in the barrier (at most 8%) and up to 0.13 eV in the binding energy (29% of that one).", "definitions": "A minimum counts if the guest has pulled none of the sheet's atoms from its place and lies within 3.3 Å of the defect's axis, or else only where no other was found. A landing is the lowest such one that an atom dropped from that side relaxed into, which can lie within the sheet, or at which the proposed paths stopped at over 0.5 Å from the middle on that side, if the way from there has the same top. A barrier is the path's top over that landing, so it leaves out the energy to get away again afterwards. The binding energy is the free atom's and the empty sheet's, less that of the deepest minimum that counts, which needn't lie on the path. A height is over the sheet's middle plane, as that lies about the atom. The solid metal is hcp Zn.", "empty_sheet": {"cell": "C70H4", "unstrained_lattice_constant_A": 2.455, "faces_are_alike": true, "widest_straight_channel_radius_to_the_nuclei_A": 1.35, "buckling_A": 1.16, "cell_moment_muB": {"r²SCAN+rVV10": 0.0, "HSE06+rVV10": 0.0, "rev-vdW-DF2": 0.0, "RPBE": 0.0}, "work_function_of_the_upper_face_eV": 4.27, "about": "This is the lowest form that was found from starts near the plain cut. One whose atoms have hopped to other sites could be lower.", "largest_move_as_the_opening_relaxed_A": 1.48}, "free_atom_moment_muB": {"r²SCAN+rVV10": 0.0, "HSE06+rVV10": 0.0, "rev-vdW-DF2": 0.0, "RPBE": 0.0}, "energies": {"barrier_from_above_eV": {"r²SCAN+rVV10": 2.53, "HSE06+rVV10": 2.76, "rev-vdW-DF2": 2.88, "RPBE": 3.02}, "binding_energy_eV": {"r²SCAN+rVV10": 0.18, "HSE06+rVV10": 0.18, "rev-vdW-DF2": 0.15, "RPBE": -0.11}, "top_over_the_free_atom_eV": {"r²SCAN+rVV10": 2.36, "HSE06+rVV10": 2.58, "rev-vdW-DF2": 2.73, "RPBE": 3.14}, "deepest_minimum_over_the_solid_metal_eV": {"r²SCAN+rVV10": 1.51}, "top_over_the_solid_metal_eV": {"r²SCAN+rVV10": 4.04}, "deepest_minimum_over_an_adatom_on_the_perfect_sheet_eV": {"r²SCAN+rVV10": -0.03, "HSE06+rVV10": -0.03, "rev-vdW-DF2": -0.03, "RPBE": 0.01}, "top_over_an_adatom_on_the_perfect_sheet_eV": {"r²SCAN+rVV10": 2.5, "HSE06+rVV10": 2.73, "rev-vdW-DF2": 2.86, "RPBE": 3.04}}, "agreement": {"barrier_from_above": "The 4 functionals span 0.49 eV (19% of r²SCAN+rVV10's value), and agree on the sign.", "binding_energy": "The 4 functionals span 0.29 eV (161% of r²SCAN+rVV10's value), and differ in sign.", "top_over_the_free_atom": "The 4 functionals span 0.78 eV (33% of r²SCAN+rVV10's value), and agree on the sign."}, "rates": {"about": "log₁₀ of the passages a second of an atom at the upper landing, by Arrhenius's law with an assumed, and not calculated, attempt frequency of 10¹³ per second. It leaves out getting away on the far side, and the atom's leaving by easier ways.", "at_100_C": {"r²SCAN+rVV10": -21.2, "HSE06+rVV10": -24.3, "rev-vdW-DF2": -25.9, "RPBE": -27.8, "spread_in_decades": 6.6}, "at_400_C": {"r²SCAN+rVV10": -5.9, "HSE06+rVV10": -7.7, "rev-vdW-DF2": -8.6, "RPBE": -9.6, "spread_in_decades": 3.7}}, "landing_from_above": {"height_A": 3.2, "nearest_neighbours_A": {"H": [3.26, 3.26], "C": [3.41, 3.41]}, "guest_hirshfeld_moment_muB": 0.0, "guest_bader_charge_e": 0.03, "largest_move_of_a_sheet_atom_A": 0.04, "cell_moment_muB": {"r²SCAN+rVV10": 0.0, "HSE06+rVV10": 0.0, "rev-vdW-DF2": 0.0, "RPBE": 0.0}, "work_function_of_the_upper_face_eV": 4.32}, "top_of_the_path": {"height_A": -0.74, "nearest_neighbours_A": {"H": [1.86, 1.86], "C": [2.0, 2.0]}, "guest_hirshfeld_moment_muB": 0.0, "guest_bader_charge_e": 0.85, "largest_move_of_a_sheet_atom_A": 0.81, "cell_moment_muB": {"r²SCAN+rVV10": 0.0, "HSE06+rVV10": 0.0, "rev-vdW-DF2": 0.0, "RPBE": 0.0}, "work_function_of_the_upper_face_eV": 4.17, "energy_of_bending_the_sheet_alone_eV": 2.25}, "path": {"about": "From above to below, in r²SCAN+rVV10, without the finer mesh. Energies count from the landing from above, and the images' include the smearing's entropy.", "steps": [{"minimum_eV": 0.0, "height_A": 3.2, "nearest_neighbours_A": {"H": [3.26, 3.26], "C": [3.41, 3.41]}}, {"hop": "climbed", "top_eV": 2.56, "images_height_A": [3.2, 3.24, 2.68, 1.5, 0.74, 0.19, -0.09, -0.62, -0.86], "images_eV": [0.0, 0.01, 0.15, 1.73, 2.56, 2.4, 2.28, 2.04, 1.97], "images_cell_moment_muB": [0, 0, 0, 0, 0, 0, 0, 0, 0]}, {"minimum_eV": 1.97, "height_A": -0.86, "nearest_neighbours_A": {"C": [1.98, 1.98]}}, {"hop": "climbed", "top_eV": 2.56, "images_height_A": [-0.86, -0.49, -0.01, 0.15, -0.74, -1.7, -2.38, -2.9, -3.2], "images_eV": [1.97, 2.08, 2.44, 2.25, 2.56, 1.32, 0.38, 0.05, 0.0], "images_cell_moment_muB": [0, 0, 0, 0, 0, 0, 0, 0, 0], "its_dips_relaxed": [{"minimum_eV": 1.97, "height_A": 0.87, "nearest_neighbours_A": {"C": [1.98, 1.98]}}]}, {"minimum_eV": 0.0, "height_A": -3.2, "nearest_neighbours_A": {"H": [3.26, 3.26], "C": [3.41, 3.41]}}], "crosses_this_far_from_the_axis_A": 0.0}, "structures": {"about": "Cartesian positions in Å, from r²SCAN+rVV10, of the guest and of 24 of the sheet's atoms about its way.", "cell": [[14.728, 0.0, 0.0], [-7.364, 12.755, 0.0], [0.0, 0.0, 14.0]], "empty": ["C -1.83 2.49 0.25", "C -0.61 1.87 0.58", "C -1.84 3.91 0.16", "C 0.61 -1.87 -0.58", "C 1.83 -2.49 -0.25", "C 1.92 0.40 0.58", "C 3.07 -0.34 0.25", "C 0.61 2.52 0.52", "C 1.87 1.79 0.52", "C 0.62 3.92 0.30", "C 3.05 -1.76 0.00", "C 4.30 0.36 0.16", "C 3.08 2.50 0.30", "C -3.08 -2.50 -0.30", "C -3.07 0.34 -0.25", "C -1.92 -0.40 -0.58", "C -3.05 1.76 0.00", "C -0.62 -3.92 -0.30", "C -1.87 -1.79 -0.52", "C -0.61 -2.52 -0.52", "H -1.04 0.14 -0.86", "H -0.64 0.83 0.86", "H 1.04 -0.14 0.86", "H 0.64 -0.83 -0.86"], "landing_from_above": ["Zn -1.04 -1.78 2.76", "C -1.83 2.49 0.23", "C -0.61 1.86 0.56", "C -1.84 3.91 0.16", "C 0.62 -1.87 -0.61", "C 1.83 -2.49 -0.26", "C 1.92 0.40 0.56", "C 3.07 -0.34 0.23", "C 0.61 2.51 0.51", "C 1.87 1.79 0.51", "C 0.62 3.92 0.30", "C 3.05 -1.76 -0.01", "C 4.30 0.36 0.16", "C 3.08 2.50 0.30", "C -3.08 -2.50 -0.31", "C -3.07 0.34 -0.26", "C -1.93 -0.40 -0.61", "C -3.05 1.76 -0.01", "C -0.62 -3.92 -0.31", "C -1.87 -1.79 -0.55", "C -0.61 -2.52 -0.55", "H -1.04 0.14 -0.90", "H -0.64 0.82 0.83", "H 1.03 -0.14 0.83", "H 0.64 -0.83 -0.90"], "top_of_the_path": ["Zn 0.23 0.41 -0.66", "C -1.83 2.49 0.14", "C -0.60 1.81 0.50", "C -1.84 3.90 0.18", "C 0.63 -1.97 -0.94", "C 1.83 -2.50 -0.43", "C 1.87 0.39 0.50", "C 3.07 -0.34 0.14", "C 0.65 2.55 0.69", "C 1.88 1.83 0.69", "C 0.63 3.94 0.52", "C 3.05 -1.74 -0.17", "C 4.30 0.36 0.17", "C 3.10 2.52 0.51", "C -3.09 -2.51 -0.36", "C -3.08 0.34 -0.43", "C -2.02 -0.44 -0.94", "C -3.03 1.78 -0.17", "C -0.63 -3.92 -0.36", "C -1.90 -1.83 -0.77", "C -0.63 -2.56 -0.77", "H -1.33 0.09 -1.61", "H -0.78 0.98 1.20", "H 1.24 -0.19 1.19", "H 0.74 -1.11 -1.61"]}, "run_times": ["relaxation with r²SCAN+rVV10 in our DFT code (2 atoms): 4 s on 8 vCPUs (AMD EPYC).", "starting structures, relaxed by the learned potential PET-MAD-S 1.6 (74 atoms): 76 s on 4 vCPUs (AMD EPYC).", "r²SCAN+rVV10 relaxations in our DFT code, with searches for lower electronic states, 20 runs (74 to 75 atoms): 94 to 902 s each on 16 vCPUs (AMD EPYC, Intel Xeon).", "a search for resting places and paths, by the learned potential PET-MAD-S 1.6 (75 atoms): 338 s on 8 vCPUs (AMD EPYC).", "r²SCAN+rVV10 climbing elastic band in our DFT code, with a search for lower electronic states at its top, 2 runs (75 atoms): 364 to 648 s each on 16 vCPUs (AMD EPYC, Intel Xeon).", "single points in our DFT code, with searches for lower electronic states, by r²SCAN+rVV10, rev-vdW-DF2, RPBE, 5 runs (1 to 75 atoms): 21 to 862 s each on 16 vCPUs (AMD EPYC, AMD EPYC 9755, Intel Xeon).", "HSE06+rVV10 single point in our DFT code, started from r²SCAN+rVV10's, with searches for lower electronic states, 2 runs (75 atoms): 550 to 1,198 s each on 16 vCPUs (AMD EPYC, Intel Xeon).", "single points in our DFT code, with searches for lower electronic states, by r²SCAN+rVV10 (74 atoms): 180 s on 16 vCPUs (Intel Xeon).", "HSE06+rVV10 single point in our DFT code, started from r²SCAN+rVV10's, with searches for lower electronic states, 2 runs (1 to 74 atoms): 19 to 33 s each on one H200.", "r²SCAN+rVV10 relaxation of the solid metal in our DFT code (2 atoms): 8 s on 8 vCPUs (AMD EPYC)."]}